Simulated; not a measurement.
{"formula": "NaTlWS4", "space_group": "P2_1/m", "property": "effective masses", "method": {"name": "r²SCAN+rVV10 without spin–orbit coupling or phonons, as the bare bands' conductivity masses, averaged over each edge's carriers at 300 K", "program": "The DFT code and BoltzTraP2 26.3.1", "known_error": "In our tests against HSE06 with spin–orbit coupling, r²SCAN's mean masses were 8% off for the electrons of 12 semiconductors and 13% off for the holes of nine, which were mostly too light."}, "notes": ["A carrier's mass is the harmonic mean over directions.", "The distance to the next band is the least at one k-point, among the states within 0.1 eV of the edge.", "Coordinates of k are in the reciprocal axes of the conventional cell.", "The remaining notes are on the crystal's structure and ground state.", "The gap in r²SCAN+rVV10 is typically 20 to 30% too narrow, by our tests."], "structure": {"cell": {"a": 6.64, "b": 6.821, "c": 8.571, "beta": 107.85}, "sites": [["Na", "2e", 0.2326, 0.25, 0.0481], ["Tl", "2e", 0.2643, 0.25, 0.567], ["W", "2e", 0.7889, 0.25, 0.185], ["S", "2e", 0.59, 0.25, 0.3481], ["S", "2e", 0.6018, 0.25, 0.927], ["S", "4f", -0.0002, 0.006, 0.7606]], "relaxed_in": "r²SCAN+rVV10", "starting_structure": "a calculated one from the Alexandria database"}, "values": {"electron_mass_mₑ": 1.1, "electron_masses_by_direction_mₑ": {"along b": 0.57, "at 13° from a": 1.1, "at 13° from the normal to the ab plane": 5.6}, "electron_density_of_states_mass_mₑ": 1.4, "effective_density_of_conduction_states_at_300_K_per_cm3": 4.1e+19, "conduction_bottom_at": "Γ", "distance_to_the_next_conduction_band_eV": 0.2, "hole_mass_mₑ": 1.5, "hole_masses_by_direction_mₑ": {"along b": 0.59, "normal to the bc plane": 3.7, "along c": 12}, "hole_density_of_states_mass_mₑ": 3.9, "effective_density_of_valence_states_at_300_K_per_cm3": 1.9e+20, "valence_top_at": "near k = (0.37, 0, −0.3)", "distance_to_the_next_valence_band_eV": 0.0}, "ground_state": {"method": "r²SCAN+rVV10", "program": "dft", "energy_above_hull_meV_per_atom": 25, "magnetic_order": "none"}, "run_times": {"this_property": ["r²SCAN+rVV10 single point with band energies, 5 runs (14 atoms, 24 k-points): from 9 s (bands at 48 k-points) to 28 s (bands at 320 k-points) on 16 vCPUs (Intel Xeon), summing to 1.8 min.", "r²SCAN+rVV10 single point with band energies (14 atoms, 24 k-points, bands at 1 k-point): 13 s on 4 vCPUs (Intel Xeon).", "BoltzTraP2, band interpolation and Boltzmann transport (14 atoms, 9 bands, 549 irreducible k-points): 6 s on 4 vCPUs (AMD EPYC).", "Together these used 30 vCPU-minutes."]}}